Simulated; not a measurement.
{"material": "amorphous Al₅₂Si₃₁B₁₇ oxide", "family": "silicate glasses and oxynitrides", "design": {"base": "Al", "second": "Si", "second_percent": 31, "third": "B", "third_percent": 17, "fourth": null, "fourth_percent": 0, "nitrogen": 0}, "nominal_atomic_percent": {"Al": 19.59, "B": 6.4, "O": 62.34, "Si": 11.68}, "method": "One cell of this glass, which learned potentials quenched from the melt and DFT then relaxed. One cell's values scatter about the glass's. Springs kept the hot anions from pairing. So fast a quench leaves more disorder than a real glass has, and the composition may really crystallise or unmix. VASP then calculated the cells in r²SCAN+rVV10 at one k-point, without spin. A cell counts as relaxed if no force is over 0.15 eV/Å. A learned potential proposes how the ions follow a strain or a field, and directions in which it slides are pinned. That can leave one cell's modulus a fifth too high. The moduli are Voigt's averages, an upper bound. Neighbours are counted within 1.32 times the cation's usual distance to its three nearest anions, and their means are over the cations. The mean bond length averages each kind of bond's median. The formation energy is from the elements' crystals and molecules, whose runs had their own cutoff and k-meshes, with no correction. The electrons' responses are plain r²SCAN's. The spectrum is of independent electrons on a finer mesh, with the empty bands raised by HSE06's shift. Tauc's line is fitted where α is 30,000 to 200,000 per cm, and no gap is given where it ends well below the cells' lowest transitions. The index is at 633 nm, from ε∞ in a finite field, with that spectrum's dispersion.", "check_against_measurements": {"summary": "Against measurements on dense films and bulk glasses of oxides and oxynitrides, this method's mean error, and its root-mean-square error in a change, were: density 1% low and 5% (45 cases); Young's modulus 18% low and 21% (29 cases); index 1% high and 3% (34 cases); dielectric constant κ 3% low and 37% (76 cases); Tauc gap 13% low and 23% (31 cases, and 1 with no value). Over amorphous materials of all sorts, they were 1% high and 2% for 50 bond lengths, and 1% high and 13% for 53 coordination numbers. No formation energy or thermal conductivity was compared.", "properties": {"density": {"bar": "met", "least_change_taken_as_resolved": "12%"}, "Young's modulus": {"bar": "missed, with an error in a change of 21% (23% among films), against a bar of 11% and 64% for predicting no change", "least_change_taken_as_resolved": "26%"}, "refractive index": {"bar": "missed, with an error in a change of 4.1% among films, against a bar of 3.5% and 19% for predicting no change", "least_change_taken_as_resolved": "7%"}, "dielectric constant κ": {"bar": "missed, with an error in a change of 37% (45% among films), against a bar of 15% and 90% for predicting no change", "least_change_taken_as_resolved": "45%"}, "Tauc gap": {"bar": "missed, with an error in a change of 23%, against a bar of 9% and 39% for predicting no change", "least_change_taken_as_resolved": "26%"}, "mean bond length": {"bar": "missed, with an error in a change of 2.7% among films, against a bar of 2% and 22% for predicting no change", "least_change_taken_as_resolved": "4%"}, "mean coordination number": {"bar": "missed, with an error in a change of 13% (15% among films), against a bar of 10% and 69% for predicting no change", "least_change_taken_as_resolved": "17%"}}}, "atoms_in_the_cell": {"Al": 20, "B": 6, "O": 63, "Si": 12}, "density_g_per_cm3": 2.587, "youngs_modulus_gpa": 85.229, "mean_coordination": 4.0, "mean_bond_length_angstrom": 1.685, "formation_energy_ev_per_atom": -2.972, "static_dielectric_constant": 5.565, "refractive_index": 1.568, "tauc_gap_ev": 6.189, "bulk_modulus_gpa": 51.975, "shear_modulus_gpa": 34.739, "electronic_dielectric_constant": 2.428, "hse06_gap_between_levels_at_gamma_ev": 5.738, "failures": [], "structure_from_the_learned_potential": {"cubic_cell_side_angstrom": 10.8, "positions_angstrom": {"Al": [[2.549, 3.723, 8.955], [1.188, 0.348, 1.502], [10.581, 0.884, 6.952], [5.299, 2.761, 4.273], [7.078, 5.804, 0.874], [7.614, 3.832, 3.303], [8.774, 8.153, 0.43], [4.909, 3.778, 10.026], [4.828, 1.236, 8.361], [0.5, 2.9, 0.63], [10.33, 3.646, 3.674], [5.887, 8.176, 9.757], [3.383, 6.696, 9.989], [6.65, 2.497, 1.323], [7.915, 1.65, 5.232], [9.079, 6.707, 3.221], [1.971, 2.447, 3.643], [10.58, 6.56, 5.929], [9.878, 9.026, 8.103], [5.393, 7.91, 5.259]], "B": [[7.047, 9.508, 7.508], [9.796, 5.125, 0.047], [7.157, 9.863, 4.966], [4.83, 10.171, 6.289], [6.491, 7.885, 3.056], [0.516, 0.018, 4.19]], "O": [[7.314, 4.127, 1.594], [6.246, 9.361, 8.562], [7.9, 0.03, 4.543], [0.142, 10.284, 7.85], [9.189, 4.948, 3.312], [4.442, 8.395, 10.756], [8.171, 6.023, 8.528], [1.451, 3.119, 10.053], [5.346, 5.773, 1.41], [3.965, 6.042, 6.599], [9.104, 1.031, 9.324], [10.568, 1.182, 0.752], [0.136, 9.564, 3.831], [0.991, 9.462, 1.355], [3.309, 5.719, 3.009], [5.005, 2.437, 0.503], [1.335, 0.742, 3.278], [6.516, 4.575, 10.057], [1.522, 6.681, 5.925], [0.128, 0.657, 5.272], [9.61, 8.039, 9.632], [1.973, 4.503, 7.358], [7.432, 6.91, 2.636], [4.261, 9.172, 5.613], [6.373, 2.361, 5.575], [8.771, 1.408, 6.838], [9.929, 3.941, 0.604], [6.394, 10.016, 6.271], [1.179, 7.266, 2.911], [6.555, 1.459, 8.503], [9.625, 7.235, 4.725], [0.527, 2.424, 7.32], [4.126, 2.855, 8.673], [10.241, 7.311, 7.509], [10.484, 5.486, 9.668], [8.892, 6.059, 0.524], [3.62, 2.546, 3.992], [8.343, 9.338, 7.375], [7.114, 7.533, 10.8], [0.796, 3.164, 2.442], [5.759, 4.53, 3.843], [0.943, 3.405, 4.869], [8.294, 3.407, 8.434], [10.313, 4.851, 6.356], [6.826, 8.663, 4.385], [9.706, 7.954, 2.032], [2.403, 6.687, 0.631], [7.851, 1.503, 0.694], [8.863, 2.726, 4.154], [5.351, 7.07, 3.723], [4.531, 10.677, 1.448], [4.339, 0.399, 6.921], [8.863, 9.908, 0.402], [6.223, 7.204, 6.575], [6.099, 4.776, 7.57], [6.038, 8.779, 2.109], [2.36, 6.892, 8.547], [3.591, 4.899, 9.869], [5.045, 6.843, 8.919], [4.127, 0.463, 9.756], [2.503, 1.354, 0.973], [6.478, 2.272, 3.031], [3.454, 8.358, 2.375]], "Si": [[7.327, 4.654, 8.621], [4.934, 5.646, 2.955], [4.586, 9.054, 1.463], [2.42, 6.187, 7.121], [0.33, 8.604, 2.538], [5.346, 6.205, 7.438], [9.059, 0.653, 0.126], [2.594, 6.965, 2.178], [0.675, 3.763, 6.493], [9.651, 6.587, 8.852], [8.092, 1.794, 8.31], [3.989, 1.017, 0.427]]}}, "structure_relaxed_by_dft": {"cubic_cell_side_angstrom": 10.776, "positions_angstrom": {"Al": [[2.541, 3.716, 8.922], [1.182, 0.343, 1.508], [10.572, 0.884, 6.957], [5.294, 2.746, 4.291], [7.053, 5.791, 0.872], [7.595, 3.826, 3.307], [8.745, 8.129, 0.426], [4.886, 3.786, 10.017], [4.823, 1.24, 8.339], [0.511, 2.888, 0.63], [10.307, 3.633, 3.656], [5.863, 8.156, 9.724], [3.358, 6.696, 9.958], [6.626, 2.489, 1.333], [7.915, 1.64, 5.227], [9.052, 6.69, 3.213], [1.968, 2.442, 3.645], [10.545, 6.553, 5.908], [9.882, 9.013, 8.096], [5.389, 7.881, 5.243]], "B": [[7.041, 9.504, 7.498], [9.779, 5.104, 0.041], [7.164, 9.834, 4.949], [4.824, 10.152, 6.262], [6.475, 7.859, 3.042], [0.5, 0.018, 4.19]], "O": [[7.288, 4.119, 1.598], [6.221, 9.348, 8.542], [7.915, 0.023, 4.531], [0.182, 10.269, 7.859], [9.171, 4.937, 3.303], [4.415, 8.365, 10.727], [8.161, 6.014, 8.5], [1.45, 3.099, 10.021], [5.317, 5.754, 1.401], [3.965, 6.039, 6.555], [9.097, 1.029, 9.313], [10.542, 1.177, 0.763], [0.109, 9.543, 3.818], [0.99, 9.436, 1.349], [3.288, 5.687, 3.008], [4.986, 2.438, 0.504], [1.331, 0.741, 3.283], [6.494, 4.579, 10.031], [1.509, 6.662, 5.878], [0.113, 0.654, 5.275], [9.602, 8.024, 9.619], [1.976, 4.509, 7.333], [7.411, 6.88, 2.609], [4.262, 9.148, 5.584], [6.378, 2.355, 5.586], [8.767, 1.407, 6.829], [9.912, 3.921, 0.601], [6.396, 9.997, 6.25], [1.157, 7.237, 2.912], [6.55, 1.448, 8.492], [9.568, 7.23, 4.722], [0.54, 2.426, 7.314], [4.124, 2.859, 8.65], [10.23, 7.306, 7.488], [10.478, 5.469, 9.638], [8.869, 6.042, 0.506], [3.616, 2.543, 4.003], [8.341, 9.336, 7.385], [7.088, 7.516, 10.769], [0.803, 3.157, 2.437], [5.754, 4.515, 3.847], [0.935, 3.406, 4.859], [8.288, 3.403, 8.432], [10.279, 4.85, 6.357], [6.821, 8.637, 4.365], [9.672, 7.931, 2.024], [2.38, 6.665, 0.626], [7.828, 1.506, 0.696], [8.846, 2.719, 4.146], [5.338, 7.04, 3.716], [4.514, 10.651, 1.442], [4.342, 0.409, 6.895], [8.834, 9.883, 0.417], [6.234, 7.191, 6.557], [6.092, 4.756, 7.535], [6.013, 8.761, 2.105], [2.361, 6.906, 8.502], [3.568, 4.901, 9.835], [5.031, 6.821, 8.889], [4.112, 0.463, 9.724], [2.491, 1.356, 0.981], [6.456, 2.259, 3.037], [3.435, 8.327, 2.379]], "Si": [[7.313, 4.648, 8.598], [4.915, 5.618, 2.952], [4.561, 9.028, 1.461], [2.418, 6.19, 7.079], [0.319, 8.58, 2.529], [5.343, 6.189, 7.408], [9.039, 0.651, 0.139], [2.573, 6.936, 2.176], [0.671, 3.764, 6.482], [9.642, 6.575, 8.828], [8.085, 1.792, 8.298], [3.973, 1.019, 0.421]]}}, "run_times": ["melt and quench on the learned potential PET-MAD-S 1.6 (with VASP's single points, to correct its pressure), 6 runs (98 to 101 atoms): 6,701 to 7,264 s each on 4 vCPUs (AMD EPYC).", "r²SCAN+rVV10 relaxation in VASP, 6 runs (98 to 101 atoms): 234 to 454 s each on 16 vCPUs (AMD EPYC, Intel Xeon).", "r²SCAN response to a field in VASP, 4 runs (98 to 101 atoms): 705 to 1,541 s each on 16 vCPUs (AMD EPYC).", "r²SCAN+rVV10 force constants in VASP, 4 runs (98 to 101 atoms): 393 to 1,102 s each on 16 vCPUs (AMD EPYC).", "r²SCAN+rVV10 elastic constants in VASP, 6 runs (98 to 101 atoms): 515 to 1,179 s each on 16 vCPUs (AMD EPYC, Intel Xeon).", "HSE06 levels in VASP, 4 runs (98 to 101 atoms): 88 to 120 s each on 16 vCPUs (AMD EPYC, Intel Xeon).", "r²SCAN optical spectrum in VASP, 4 runs (98 to 101 atoms): 367 to 495 s each on 16 vCPUs (AMD EPYC, Intel Xeon)."]}